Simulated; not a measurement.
{"formula": "Cu2Cr3HfS8", "space_group": "Pmna", "property": "vacancy", "of": {"defect": "Hf vacancy", "charge": 0}, "method": {"name": "r²SCAN supercell, relaxed in a fixed cell", "program": "dft", "known_error": "In 25 pure metals the vacancy's energy was 0.3 eV from the measured one on average and up to 1.1 eV off; no alloy or metallic compound was checked, and of magnetic compounds only two oxides, whose O vacancies were 0.3 and 0.9 eV too high."}, "notes": ["It is in a ferromagnetic supercell of 56 atoms that repeats every 10.0 Å.", "In the compound the chemical potential of Hf is at most its element's, and wherever it is lower, the vacancy costs less by as much.", "The values leave out spin–orbit coupling.", "The remaining notes are on the crystal's structure and ground state.", "Without a U, r²SCAN can turn an insulating sulfide or selenide with moments into a metal, as r²SCAN did GaV₄S₈ in our tests, though most such metals had no gap in HSE06 either.", "r²SCAN can give a metal moments that are too large, or that the real one lacks, and can choose the wrong order."], "structure": {"cell": {"a": 7.101, "b": 7.036, "c": 9.983}, "sites": [["Cu", "4h", 0, 0.2369, 0.3737], ["Cr", "2a", 0, 0, 0], ["Cr", "4g", 0.25, 0.748, 0.25], ["Hf", "2d", 0, 0.5, 0], ["S", "4h", 0, 0.0215, 0.7603], ["S", "4h", 0, 0.488, 0.747], ["S", "8i", 0.2429, 0.2387, 0.9916]], "relaxed_in": "r²SCAN", "starting_structure": "a guess, made by putting other elements into another crystal's structure, and relaxing or resizing it with learned potentials"}, "values": {"formation_energy_with_its_atom_put_in_its_element_eV": 7.56, "the_same_with_no_atom_moved_eV": 8.0, "element_as": "hcp Hf (space group P6_3/mmc)", "change_of_net_moment_muB": -4.0}, "ground_state": {"method": "r²SCAN", "program": "dft", "energy_above_hull_meV_per_atom": 0, "magnetic_order": "ferromagnetic"}, "notes_on_the_results": {"notes": ["Relaxing moves the nearest atoms: 6 S by 0.02 Å outwards on average.", "A learned potential (PET-OMat) gave DFT its first guess. It also pushed the atoms around this vacancy to look for other minima, and the lowest that it reached in that way led DFT to a higher form. Also relaxed: the same site from a pushed guess, 0.59 eV higher (its largest move is S's 0.73 Å and its shortest new contact is S–S at 2.12 Å). That comparison is only on the relaxation's coarser k-points.", "The remaining notes are on the crystal's structure and ground state.", "The ground state's Fermi level lies about 0.4 eV below a gap of about 0.3 eV, with 2 holes between them for every 28 atoms."]}, "run_times": {"this_property": ["The learned potential PET-OMat, relaxations of a supercell with a vacancy (55 atoms, 1 defect position): 38 s on 16 vCPUs (AMD EPYC).", "r²SCAN relaxation in a fixed cell, 3 runs (16 k-points, spin-polarised, 5 steps): from 54 s (56 atoms) to 2.6 min (55 atoms) on 16 vCPUs, summing to 5.5 min.", "r²SCAN single point, 4 runs (spin-polarised): from 14 s (28 atoms, 32 k-points) to 2.0 min (55 atoms, 128 k-points) on 16 vCPUs (AMD EPYC), summing to 3.8 min.", "Together these used 2.6 vCPU-hours.", "Its runs, timed or not, include those on the perfect crystal, but not any shared ones behind its element's energy."]}}